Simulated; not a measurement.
{"formula": "MgCoIrGa", "space_group": "F-43m", "property": "relaxed structure and formation energy", "method": {"name": "r²SCAN", "program": "our DFT code", "known_error": "On magnetic metals in our tests, it missed measured formation enthalpies by 0.08 eV per atom and volumes by 2% on average. Its competing phases and elements may have used any of our builds. Put on one zero, their energies agreed within 0.13 meV per atom in nine of ten, but about one magnetic run in fifty ended in another state."}, "notes": ["A learned potential took the relaxation's first steps, and DFT finished it. No distortion of lower symmetry was looked for, except any that an order of spins or orbitals brings, so the crystal may be unstable against one.", "The values with spin–orbit coupling rest on a further run, with no atom moved and the spins started along c. All the others leave it out. In our tests on six compounds, our DFT code and VASP differed by 0.01 eV per atom on average in the coupling's effect on the formation energy.", "The hull is built from a list of measured and predicted phases of these elements, in the same method. Most of those were relaxed by a learned potential and then loosely by DFT, which in a few left the potential's cell as it was.", "In our tests the cohesive energies of 22 transition metals missed by 0.4 eV per atom on average, and a compound carries its elements' errors in proportion.", "The states at the Fermi level are averaged over about 0.1 eV.", "Our list of phases has no other structure of this formula, so none was compared.", "r²SCAN puts the magnetic metals Cr, Fe and Co too low in energy beside many of their compounds, so one that has been made can seem unstable, most of all where that element is among its competing phases. In our tests, the formation energies of CoSb, Co₂P, Zr₂Co, HfCo₂, FeGe, FeSi and Cr₃Si lay about 0.1 to 0.2 eV per atom above measured ones, but those of Pt's alloys with Cr or Fe (CrPt₃, FePt, FePt₃ and Fe₃Pt) lay about as far below.", "r²SCAN can give a metal moments that are too large, or that the real one lacks, and can choose the wrong order."], "structure": {"cell": {"a": 6.014}, "sites": [["Mg", "4a", 0, 0, 0], ["Co", "4c", 0.25, 0.25, 0.25], ["Ir", "4d", 0.75, 0.75, 0.75], ["Ga", "4b", 0.5, 0.5, 0.5]], "relaxed_in": "r²SCAN", "before_relaxation": {"source": "a calculated one from the Open Quantum Materials Database", "space_group": "F-43m", "cell": {"a": 6.018}, "sites": [["Mg", "4a", 0, 0, 0], ["Co", "4c", 0.25, 0.25, 0.25], ["Ir", "4d", 0.75, 0.75, 0.75], ["Ga", "4b", 0.5, 0.5, 0.5]]}}, "values": {"formation_energy_eV_per_atom": -0.306, "energy_above_hull_meV_per_atom": 86, "cohesive_energy_eV_per_atom": 4.41, "band_gap_eV": 0.0, "states_at_fermi_level_per_eV_per_atom": 0.24, "unenhanced_sommerfeld_coefficient_mJ_per_K2_per_mol_of_atoms": 0.57, "density_g_per_cm3": 10.54, "volume_Å3_per_atom": 13.59, "magnetic_order": "antiferromagnetic", "kind_of_order_is_decided_in_this_method": true, "net_moment_μB_per_formula_unit": 0.0, "formation_energy_with_spin_orbit_eV_per_atom": -0.292, "band_gap_with_spin_orbit_eV": 0.0, "states_at_fermi_level_with_spin_orbit_per_eV_per_atom": 0.25, "dimensions_of_bonding": 3, "is_polar": false, "nearest_neighbours_Å": {"Co–Ga": 2.6, "Mg–Co": 2.6, "Mg–Ir": 2.6}, "neighbours": {"Mg": "4 Co at 2.60 Å, 4 Ir at 2.60 Å and 6 Ga at 3.01 Å", "Co": "4 Ga at 2.60 Å, 4 Mg at 2.60 Å and 6 Ir at 3.01 Å", "Ir": "4 Mg at 2.60 Å, 4 Ga at 2.60 Å and 6 Co at 3.01 Å", "Ga": "4 Co at 2.60 Å, 4 Ir at 2.60 Å and 6 Mg at 3.01 Å"}, "lowest_mixture_of_other_formulas": [{"formula": "Mg2IrGa", "space_group": "P6_3/mmc", "share_of_atoms": 0.25, "formation_energy_eV_per_atom": -0.508, "structure_is_from": "Alexandria"}, {"formula": "MgIr4Ga3", "space_group": "R-3m", "share_of_atoms": 0.25, "formation_energy_eV_per_atom": -0.534, "structure_is_by_analogy": true}, {"formula": "Mg3Ir2Ga3", "space_group": "P3m1", "share_of_atoms": 0.25, "formation_energy_eV_per_atom": -0.528, "structure_is_from": "our own calculations"}, {"formula": "Co", "share_of_atoms": 0.25}], "energy_above_that_mixture_meV_per_atom": 86}, "notes_on_the_results": {"notes": ["The formation energy is relative to hcp Mg, ferromagnetic fcc Co (lower in r²SCAN than its usual form), fcc Ir and α-Ga.", "Its electrons could fill whole bands, but these overlap the next by at least 1.73 eV."]}, "run_times": {"relaxation_and_ground_state": ["The learned potential PET-OMat, first guess at the structure, which DFT may not use (4 atoms): 8 s on 4 vCPUs (AMD EPYC).", "Our DFT code, r²SCAN single point, 9 runs: from 6 s (4 atoms, 9×9×9 k-mesh, light settings) to 38 s (8 atoms, 864 k-points, spin-polarised) on 4 vCPUs (Intel Xeon), summing to 2.6 min.", "Our DFT code, r²SCAN single point (16 atoms, 256 k-points, spin-polarised, light settings): 11 s on 16 vCPUs (AMD EPYC).", "Our DFT code, r²SCAN relaxation, 3 runs (4 atoms, 9×9×9 k-mesh, spin-polarised): from 14 s (5 steps) to 23 s (4 steps) on 4 vCPUs (Intel Xeon), summing to 52 s.", "Our DFT code, r²SCAN relaxation, 4 runs (spin-polarised): from 7 s (8 atoms, 392 k-points, 5 steps) to 20 s (4 atoms, 16×16×16 k-mesh, 4 steps) on 16 vCPUs, summing to 47 s.", "Our DFT code, r²SCAN single point (8 atoms, 512 k-points, spin-polarised, light settings): 47 s on 4 vCPUs (Intel Xeon).", "Our DFT code, r²SCAN single point with band energies (8 atoms, 864 k-points, bands at 213 k-points, spin-polarised): 29 s on 16 vCPUs (Intel Xeon).", "Our DFT code, r²SCAN single point with density of states (8 atoms, 196 k-points, 1,568-point k-mesh for the density of states, spin-polarised): 10 s on 16 vCPUs (AMD EPYC).", "Our DFT code, r²SCAN+SOC single point with density of states (8 atoms, 196 k-points, 1,568-point k-mesh for the density of states): 53 s on 16 vCPUs (AMD EPYC).", "Together these used 57 vCPU-minutes."]}}